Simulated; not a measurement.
{"formula": "Fe2Ni5Ga", "space_group": "Fmmm", "property": "orbital make-up of the electronic states", "method": {"name": "r²SCAN, with Löwdin's projections of the states", "program": "our DFT code", "known_error": "In our tests on 61 crystals, our DFT code and VASP agreed within 0.05 eV on a centre and 1 point on a share nine times in ten, but another choice of orbitals often changes a share by 10 to 60% of itself, and typically moves a centre by 0.1 eV, or by 0.3 for an early metal's d and 0.7 for a metal's p."}, "notes": ["Our DFT code projects the states on free atoms' orbitals, made orthogonal by Löwdin's method, and our own script averages over energy, so counts and shares are approximate.", "A shell's centre is the mean energy of the middle 80% of its filled states, over all its element's atoms, and its marks are the means around their 10% and 90% points. Its count includes its share of the bonds, so a formally empty shell has one too.", "Energies are from the Fermi level, and states are counted down to −12 eV, or −17 for Ga 4s and Ga 4p. A shell may have gaps between its marks, so its centre is a mean and needn't be a level. Weight in a distant band can pull a mark far out, and the centre too.", "Densities of states are of both spins, and are converged to about 5%, except beside narrow peaks and in dips. Those at the Fermi level are averaged over about 0.1 eV, so beside a steep edge they take in its tail.", "The rest of the states lies in shells that aren't named, such as most elements' outer s, or in no orbital, as between the atoms. Most metals' empty p shells aren't projected on, so their neighbours' counts and shares take in part of that weight.", "The remaining notes are on the crystal's structure and ground state.", "r²SCAN puts the magnetic metals Cr, Fe and Co too low in energy beside many of their compounds, so one that has been made can seem unstable, most of all where that element is among its competing phases.", "r²SCAN can give a metal moments that are too large, or that the real one lacks, and can choose the wrong order."], "values": {"filled_shells": {"Fe 3d": {"electrons_per_atom": 6.6, "centre_eV": -3.33, "lower_mark_eV": -5.2, "upper_mark_eV": -1.1}, "Ni 3d": {"electrons_per_atom": 8.8, "centre_eV": -2.22, "lower_mark_eV": -4.1, "upper_mark_eV": -0.9}, "Ga 4s": {"electrons_per_atom": 1.3, "centre_eV": -7.85, "lower_mark_eV": -9.8, "upper_mark_eV": -2.8}, "Ga 4p": {"electrons_per_atom": 2.8, "centre_eV": -4.39, "lower_mark_eV": -6.9, "upper_mark_eV": -1.4}}, "states_at_the_fermi_level_per_eV_per_atom": 0.61, "mean_states_per_eV_per_atom_in_ranges_from_the_fermi_level": {"−1.5 to 0 eV": 1.38, "−0.3 to 0 eV": 0.83, "0 to 0.3 eV": 0.55, "0 to 1.5 eV": 0.72}, "shares_at_the_fermi_level_percent": {"Ni 3d": 57, "Fe 3d": 24, "Ga 4p": 5, "Ga 4s": 1, "the rest": 12}, "states_at_the_fermi_level_per_eV_per_atom_of_its_element": {"Fe 3d": 0.6, "Ni 3d": 0.56, "Ga 4s": 0.054, "Ga 4p": 0.26}}, "structure": {"cell": {"a": 5.04, "b": 6.927, "c": 10.237}, "sites": [["Fe", "8i", 0, 0, 0.2454], ["Ni", "4a", 0, 0, 0], ["Ni", "16j", 0.25, 0.25, 0.1254], ["Ga", "4b", 0, 0, 0.5]], "relaxed_in": "r²SCAN", "starting_structure": "a calculated one from the Alexandria database"}, "ground_state": {"method": "r²SCAN", "program": "our DFT code", "energy_above_hull_meV_per_atom": 30, "magnetic_order": "ferromagnetic"}, "notes_on_the_results": {"notes": ["Within 1.5 eV of the Fermi level the density of states, per eV and atom and averaged over about 0.1 eV, is highest (2.49) at −1.35 eV. Within 1.5 eV of the Fermi level it is lowest (0.52) at +0.30 eV."]}, "run_times": {"this_property": ["Our DFT code, r²SCAN single point with density of states (8 atoms, 9×9×9 k-mesh, 17×17×17 k-mesh for the density of states, spin-polarised): 59 s on 16 vCPUs (AMD EPYC)."]}}